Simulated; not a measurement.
{"formula": "C10H4I2", "space_group": "P2_1/c", "property": "band gap", "method": {"name": "HSE06, without phonons or spin–orbit coupling, but for the values that name the coupling", "program": "dft", "known_error": ""}, "notes": ["The change that spin–orbit coupling makes to the gap is from HSE06 made self-consistent with it.", "Coordinates of k are in the reciprocal axes of the conventional cell."], "structure": {"cell": {"a": 4.124, "b": 16.77, "c": 7.827, "beta": 116.46}, "sites": [["C", "4e", 0.0067, 0.049, 0.1467], ["C", "4e", 0.0099, 0.0993, 0.2928], ["C", "4e", 0.0073, 0.1438, 0.4148], ["C", "4e", 0.239, 0.5639, 0.5444], ["C", "4e", 0.2458, 0.5157, 0.6891], ["H", "4e", 0.4279, 0.613, 0.5773], ["H", "4e", 0.4386, 0.5276, 0.8357], ["I", "4e", 0.0086, 0.2216, 0.606]], "relaxed_in": "r²SCAN+rVV10", "starting_structure": "a measured one from the Crystallography Open Database"}, "values": {"band_gap_eV": 3.39, "gap_type": "direct", "valence_top_at": "Γ", "conduction_bottom_at": "Γ", "least_direct_gap_eV": 3.39, "band_gap_with_spin_orbit_eV": 3.35, "least_direct_gap_with_spin_orbit_eV": 3.35}, "ground_state": {"method": "r²SCAN+rVV10", "program": "dft", "energy_above_hull_meV_per_atom": 493, "band_gap_eV": 2.77, "band_gap_with_spin_orbit_eV": 2.72, "magnetic_order": "none"}, "notes_on_the_results": {"notes": ["The valence bands are as high at the zone-boundary point k = (0.5, 0, 0), to within 0.01 eV."]}, "run_times": {"this_property": ["HSE06 single point with band energies (32 atoms, 24 k-points, bands at 4 k-points): 33 s on 32 vCPUs (Intel Xeon).", "HSE06 single point with band energies (32 atoms, 10 k-points, bands at 1 k-point): 10 s on 16 vCPUs (AMD EPYC).", "HSE06+SOC single point with band energies (32 atoms, 10 k-points, bands at 1 k-point): 88 s on 32 vCPUs (Intel Xeon).", "Together these used 67 vCPU-minutes."]}}